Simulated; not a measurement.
{"formula": "ZnGa4As4S", "space_group": "R3m", "property": "point defect", "of": {"defect": "V on Zn's site"}, "method": {"name": "r²SCAN supercell at one k-point, searched from several starting structures in PBEsol, corrected for its size, and set against HSE06's band edges", "program": "VASP 6.6.1, with our DFT code for the band edges and the permittivity, and pydefect 0.10.1 for the correction", "known_error": "Twenty-nine levels of Ti to Cu, nearly all in tetrahedral semiconductors, were 0.2 eV from measured ones on average, but both in gaps of over 3.5 eV were 0.8 too high; formation energies were 0.5 eV off for Schottky and Frenkel pairs, nearly all in halides, and a like calculation of neutral oxygen vacancies was 0.8 eV off."}, "notes": ["Charges from +3 to −1 were calculated, in a supercell of 70 atoms whose images lie 10.5 Å apart. There, at one mean-value k-point, away from Γ, VASP relaxed 27 defect structures with PBEsol, and then, with r²SCAN, the best at each charge that the defect held. A relaxation stops, often at its first step in the second functional, once it is predicted to gain under 4 meV more in the first or 8 meV in the second, and that gain is counted. One that runs out of steps may have up to 50 meV left. The size correction (after Kumagai and Oba) uses a static permittivity of 12.3 to 12.8 by axis.", "Where V has a partly filled d or f shell, its levels are less sure, since r²SCAN misplaces such a shell.", "Only the nearest neighbours are listed, so longer bonds may be left out."], "caution": "Some of these results are doubtful; see the notes after them.", "values": {"host_band_gap_eV": 1.42, "stable_charges": [1, 0], "transition_levels": [{"charges": "+1/0", "above_valence_band_eV": 0.38, "below_conduction_band_eV": 1.04}], "formation_energy_with_fermi_level_at_valence_band_top_eV": {"+1": 0.84, "0": 1.22}, "formation_energy_with_fermi_level_in_mid_gap_eV": 1.22, "growth_for_these_energies": {"favours_the_defect": "most", "chemical_potentials_from_elements_at_0_K_eV": {"V": -0.68, "Zn": 0.0}, "in_equilibrium_with": ["the phases into which the crystal would decompose, in its place", "solid ZnS from the Materials Project", "solid VS from the Materials Project"]}, "unpaired_electrons": {"+1": 2, "0": 3}, "capture_of_a_carrier": {"charge_before": 1, "captures": "electron", "zero_phonon_line_eV": 1.05, "relaxation_energy_eV": 0.28, "mean_phonon_energy_meV": 28, "huang_rhys_factor": 10.2, "classical_barrier_to_nonradiative_capture_eV": 0.51, "emission_peak_if_radiative_eV": 0.76, "emission_width_at_300_K_eV": 0.3}}, "structure": {"cell": {"a": 3.977, "c": 48.6}, "sites": [["Zn", "3a", 0, 0, 0], ["Ga", "3a", 0, 0, 0.1994], ["Ga", "3a", 0, 0, 0.3978], ["Ga", "3a", 0, 0, 0.6003], ["Ga", "3a", 0, 0, 0.7985], ["As", "3a", 0, 0, 0.1486], ["As", "3a", 0, 0, 0.5496], ["As", "3a", 0, 0, 0.7477], ["As", "3a", 0, 0, 0.9505], ["S", "3a", 0, 0, 0.3501]], "relaxed_in": "r²SCAN", "starting_structure": "a calculated one, made by putting other elements into a structure from the Materials Project or the Crystallography Open Database and relaxing it with the learned potential PET-OMat"}, "ground_state": {"method": "r²SCAN", "program": "our DFT code", "energy_above_hull_meV_per_atom": 22, "magnetic_order": "none"}, "notes_on_the_results": {"notes": ["Aligned by the mean electrostatic potential, HSE06's valence-band top lies 0.16 eV below r²SCAN's, and its conduction-band bottom 0.24 eV above r²SCAN's, whose gap is 1.02 eV with the supercell's settings. Unless it is said below, a deep level stays put while those edges move, so its depth changes by that edge's shift.", "At a charge of +1, with two unpaired electrons and 88% of the atoms' spin on one V, it has 3 S at 2.39 Å and 1 As at 2.48 Å, where Zn had 1 As at 2.41 Å and 3 S at 2.44 Å. At a charge of 0, with three unpaired electrons and 92% of the atoms' spin on one V, it has 3 S at 2.46 Å and 1 As at 2.56 Å, where Zn had 1 As at 2.41 Å and 3 S at 2.44 Å, and lies 0.3 Å off the site.", "These energies put the crystal 22 meV per atom above its competing phases of other formulas, which is within the functional's error, so it is taken as level with them, which narrows the chemical potentials' range or fixes them.", "At a charge of +1 the defect can capture an electron from the conduction-band bottom, which frees 1.05 eV. The atoms then move, by 2.3 amu^½ Å in mass-weighted distance, and give 0.28 eV to phonons, so the emission peaks at 0.76 eV. Of that relaxation, 0.03 eV is the correction for the cell's size, mostly for the ions' polarisation beyond it. The motion and its forces are only those within the cell. By the forces that set off that motion, the phonons' mean energy is 28 meV, and so the Huang–Rhys factor is 10. That makes the band 0.21 eV wide at half its height in the cold, and 0.30 eV at 300 K. The two states' parabolas cross 0.51 eV up, which is the classical barrier to capture without light. Any error in HSE06's gap passes into these energies. Stiff modes rule the phonons' mean energy, so the Huang–Rhys factor is a lower bound. This isn't the light of a transition within V's own d or f shells, which wasn't calculated. In our tests in GaN, this method's emission peaks were 0.15 to 0.9 eV too low.", "These numbers aren't settled, and are only for information. With the Fermi level at the valence-band top, the formation energy came out at 3.34 eV at a charge of +3.", "With the Fermi level at the valence-band top, the formation energy is 4.49 eV at a charge of −1. By these runs that charge is never stable, and in a larger cell the defect may not keep it.", "The remaining notes are on the crystal's structure and ground state.", "At its size, the gap in r²SCAN is typically 20 to 40% too narrow, by our tests, and can be under half the real one."]}, "run_times": {"this_property": ["Our DFT code, r²SCAN single point (10 atoms, 49 k-points): 7 s on 4 vCPUs (Intel Xeon 6975P-C).", "Our DFT code, HSE06 single point with band energies (10 atoms, 100 k-points, bands at 2 k-points): 1.9 min on 16 vCPUs (AMD EPYC).", "Our DFT code, r²SCAN single point with band energies (10 atoms, 100 k-points, bands at 4 k-points): 11 s on 4 vCPUs (AMD EPYC).", "Our DFT code, r²SCAN DFPT Γ-point phonons, permittivity and Born charges with their ground state (10 atoms, 121 k-points, 484-point k-mesh for the density and further k-points of its own for the field's response): 3.0 min on 16 vCPUs (AMD EPYC).", "pydefect, finite-size charge corrections, 29 runs: 2 to 3 s each on 4 vCPUs, summing to 59 s.", "Its runs, timed or not, include those on the perfect crystal, and any on an element, but not those behind its hull of competing phases."]}}